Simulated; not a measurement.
{"formula": "YPtSb", "space_group": "F-43m", "property": "the gap, split-off energies, and Rashba and valley splittings of an insulator", "method": {"name": "a study of the band edges with spin–orbit coupling, starting from the crystal as relaxed in r²SCAN", "program": "dft", "settings": {"functional": "r2SCAN"}, "run_in": "r²SCAN with spin–orbit coupling", "as_run": ["The DFT code calculated the crystal again in r²SCAN with spin–orbit coupling, self-consistently and with no atom moved."], "in_general": "The DFT code finds the band edges self-consistently with spin–orbit coupling, on the ground state's structure. A Rashba or other linear coefficient is half the slope at which the spins' branches part, from where time reversal joins them. In r²SCAN, split-off energies lie typically 5% under the measurements in Carrier and Wei (arXiv:cond-mat/0403409). One giant Rashba splitting matches Sakano's photoemission (arXiv:1205.3005). The gaps are too narrow. The DFT code gives the levels and spins. Our own scripts take their differences and slopes, and take the crystal field out of a split-off energy by Hopfield's model."}, "notes": ["The DFT code calculated the crystal again in r²SCAN with spin–orbit coupling, self-consistently and with no atom moved."], "structure": {"cell": {"a": 6.585}, "sites": [["Y", "4a", 0, 0, 0], ["Pt", "4c", 0.25, 0.25, 0.25], ["Sb", "4b", 0.5, 0.5, 0.5]], "relaxed_in": "r²SCAN", "starting_structure": "a measured one from the Crystallography Open Database"}, "values": {"band_gap_with_spin–orbit_coupling_in_r²SCAN_in_eV": 0.25, "split-off_energy_of_the_valence_edge_in_r²SCAN_in_eV": 0.72, "spin_splitting_at_the_valence_edge_in_r²SCAN_in_meV": 0, "linear_coefficient_of_the_valence_edge's_spin_splitting_in_r²SCAN_in_eV_Å": null, "share_of_Rashba's_pattern_in_the_valence_edge's_spins_in_r²SCAN_in_%": null, "share_of_the_valence_edge's_spins_on_one_axis_in_r²SCAN_in_%": null, "overall_share_of_the_valence_edge's_spins_on_one_axis_in_r²SCAN_in_%": null, "split-off_energy_of_the_conduction_edge_in_r²SCAN_in_eV": null, "spin_splitting_at_the_conduction_edge_in_r²SCAN_in_meV": 0, "linear_coefficient_of_the_conduction_edge's_spin_splitting_in_r²SCAN_in_eV_Å": 0.0, "share_of_Rashba's_pattern_in_the_conduction_edge's_spins_in_r²SCAN_in_%": 0, "share_of_the_conduction_edge's_spins_on_one_axis_in_r²SCAN_in_%": null, "overall_share_of_the_conduction_edge's_spins_on_one_axis_in_r²SCAN_in_%": null, "valley_splitting_of_the_valence_edge_in_r²SCAN_in_meV": 0}, "notes_on_the_results": {"notes": ["Band gap with the coupling: 0.25 eV, direct, at Γ, against 0.46 eV without it.", "Without the coupling, the valence edge at Γ is a threefold level. With it, the edge there is fourfold, counting spins, and a twofold level lies 720 meV lower, which is the split-off energy.", "Without the coupling, the conduction edge isn't a threefold level that lies clear of the other bands, so it gets no split-off energy.", "Spins at the valence edge: the band's two branches lie within 1 meV of each other. At Γ the level is fourfold, or nearly, so no one linear coefficient describes it. In the directions that were tried, a step of 0.004 Å⁻¹ parts the two levels nearest the gap as an α of up to 0.10 eV Å would, which doesn't count.", "Spins at the conduction edge: the band's two branches lie within 1 meV of each other. Near Γ they have no splitting that is linear in k, or one with a coefficient under 0.05 eV Å."]}, "run_times": {"this_calculation": ["r²SCAN+SOC single point with band energies (3 atoms, 6×6×6 k-mesh, with a search for the band edges over many further k-points): 9 s on 4 vCPUs (Intel Xeon)."]}}